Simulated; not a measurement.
{"formula": "CaB6O10", "space_group": "P2_1/c", "property": "orbital make-up of the electronic states", "method": {"name": "r²SCAN, with Löwdin's projections of the states", "program": "our DFT code", "known_error": "In our tests on 61 crystals, our DFT code and VASP agreed within 0.05 eV on a centre and 1 point on a share nine times in ten, but another choice of orbitals often changes a share by 10 to 60% of itself, and typically moves a centre by 0.1 eV, or by 0.3 for an early metal's d and 0.7 for a metal's p."}, "notes": ["Our DFT code projects the states on free atoms' orbitals, made orthogonal by Löwdin's method, and our own script averages over energy, so counts and shares are approximate.", "A shell's centre is the mean energy of the middle 80% of its filled states, over all its element's atoms, and its marks are the means around their 10% and 90% points. Its count includes its share of the bonds, so a formally empty shell has one too.", "What a shell has below the lowest energy that is counted, as in the 2s bands of N, O and F, is left out, so its count can be short.", "Energies are from the valence-band top, and states are counted down to −12 eV. A shell may have gaps between its marks, so its centre is a mean and needn't be a level. Weight in a distant band can pull a mark far out, and the centre too.", "The shares of the highest filled and the lowest empty state are means over any states that are degenerate with them. Those within 0.3 eV can differ, since a flatter band nearby can outweigh that state.", "The empty d shell of Ca is projected on for the shares, and not for the counts.", "The d shell of Ca is wide enough to take in part of the neighbours' states, so its weight in the filled states can be too high.", "The remaining notes are on the crystal's structure and ground state.", "The gap in r²SCAN is typically 20 to 30% too narrow, by our tests."], "caution": "Some of these results are doubtful; see the notes after them.", "values": {"filled_shells": {"B 2p": {"electrons_per_atom": 1.1, "centre_eV": -5.03, "lower_mark_eV": -7.4, "upper_mark_eV": -2.2}, "O 2p": {"electrons_per_atom": 4.9, "centre_eV": -3.02, "lower_mark_eV": -7.3, "upper_mark_eV": -0.5}}, "shares_within_0.3_eV_of_the_valence_band_top_percent": {"O 2p": 97, "B 2p": 1, "the rest": 2}, "shares_within_0.3_eV_of_the_conduction_band_bottom_percent": {"Ca 3d": 13, "B 2p": 7, "O 2p": 3, "the rest": 77}, "shares_of_the_highest_filled_state_percent": {"O 2p": 98, "B 2p": 1, "the rest": 1}, "shares_of_the_lowest_empty_state_percent": {"Ca 3d": 11, "B 2p": 4, "O 2p": 1, "the rest": 83}}, "structure": {"cell": {"a": 9.81, "b": 8.715, "c": 9.094, "beta": 116.8}, "sites": [["Ca", "4e", 0.2208, 0.1155, 0.4611], ["B", "4e", 0.0824, 0.0254, 0.7641], ["B", "4e", 0.0815, 0.735, 0.3776], ["B", "4e", 0.2167, 0.53, 0.5624], ["B", "4e", 0.3251, 0.5542, 0.2532], ["B", "4e", 0.4433, 0.1199, 0.2808], ["B", "4e", 0.4981, 0.2277, 0.0596], ["O", "4e", 0.0237, 0.6331, 0.2495], ["O", "4e", 0.0509, 0.6124, 0.8504], ["O", "4e", 0.1547, 0.0768, 0.9362], ["O", "4e", 0.169, 0.6822, 0.5344], ["O", "4e", 0.1961, 0.033, 0.6982], ["O", "4e", 0.3189, 0.0064, 0.219], ["O", "4e", 0.3741, 0.6382, 0.3966], ["O", "4e", 0.4048, 0.549, 0.1632], ["O", "4e", 0.4216, 0.2308, 0.1531], ["O", "4e", 0.4302, 0.1902, 0.4192]], "relaxed_in": "r²SCAN", "starting_structure": "a calculated one from the Materials Project"}, "ground_state": {"method": "r²SCAN", "program": "our DFT code", "energy_above_hull_meV_per_atom": 0, "magnetic_order": "none"}, "notes_on_the_results": {"notes": ["The rest of the states lies in shells that aren't named, such as most elements' outer s, or in no orbital, as between the atoms. At the conduction-band bottom it is so large that the named shells are a poor description. Most metals' empty p shells aren't projected on, so their neighbours' counts and shares take in part of that weight."]}, "run_times": {"this_property": ["Our DFT code, r²SCAN single point with density of states, 2 runs (68 atoms, 3×3×3 k-mesh, 7×7×7 k-mesh for the density of states): 2.5 to 2.8 min each on 16 vCPUs (AMD EPYC).", "Of these, the runs added for the analysis of the shells (methods run: r²SCAN) used 45 vCPU-minutes.", "Of these, the runs added for the analysis of the band edges (methods run: r²SCAN) used 40 vCPU-minutes.", "A calculation may also rest on runs that weren't added for it."]}}